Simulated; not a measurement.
{"formula": "EuS", "space_group": "Fm-3m", "property": "relaxed structure and ground state", "method": {"name": "vdW-DF3-opt2", "program": "VASP 6.6.1", "in_general": "The crystal is relaxed with density functional theory in VASP, a plane-wave PAW code, using vdW-DF3-opt2, a nonlocal van der Waals functional, with spin. DFT starts from a learned potential's guess (PET-MAD or PET-OMat) where that lies near the starting structure, and from the starting structure too where the guess goes far. A few collinear magnetic orders are tried wherever a moment survives, and the relaxation keeps the starting symmetry unless such an order lowers it. All this is at 0 K, for perfectly ordered crystals, without zero-point energy, spin–orbit coupling or a Hubbard U. VASP gives the energies, forces and stresses, and our own optimiser moves the atoms and the cell, with the stress corrected for the finite cutoff.", "caveats": ["The ground state's runs didn't search the filling of the open d or f shell, so a state of lower energy, perhaps with a gap, may have been missed."]}, "caution": "Some of these results are doubtful; see the notes after them.", "structure": {"cell": {"a": 5.781}, "sites": [["Eu", "4a", 0, 0, 0], ["S", "4b", 0.5, 0.5, 0.5]], "relaxed_in": "vdW-DF3-opt2", "starting_structure": "a measured one from the Crystallography Open Database", "before_relaxation": {"space_group": "Fm-3m", "cell": {"a": 5.969}, "sites": [["Eu", "4a", 0, 0, 0], ["S", "4b", 0.5, 0.5, 0.5]]}}, "values": {"volume_Å3_per_atom": 24.14, "density_g_per_cm3": 6.33, "formation_energy_eV_per_atom": -2.309, "band_gap_eV": 0.0, "magnetic_order": "ferromagnetic", "net_spin_moment_μB_per_formula_unit": 6.94, "largest_atomic_spin_moment_μB": 6.68}, "measured": ["Measured at an unlisted temperature: a = 5.969 Å (Nowacki, Zeitschrift für Kristallographie, 1938; COD 8104348). Cells that old were often given in kX units, and so may be 0.2% too short. The relaxed volume is 9.2% smaller."], "notes_on_the_results": {"notes": ["Relaxed EuS: space group Fm-3m, 2 atoms in the primitive cell, 24.14 Å³ per atom, 6.33 g/cm³", "Neighbours: Eu has 6 S at 2.89 Å [EuS₆ octahedron]. S has 6 Eu at 2.89 Å.", "Formation energy: −2.309 eV per atom, from bcc Eu (space group Im-3m, antiferromagnetic in vdW-DF3-opt2) and orthorhombic S₈ (space group Fddd).", "Magnetism: ferromagnetic, with a net moment of 6.94 μB per formula unit (μ₀M = 1.675 T). The pairs that S bridges at over 140° are Eu–S–Eu at 5.78 Å (180°). The moments within atomic spheres, whose radii are about 0.4 of each atom's shortest bond and so grow with it, are Eu 6.68, S −0.06 μB.", "This is the lowest state found from five collinear starts. On the structure relaxed from parallel spins, rougher runs with fewer k-points give the states these energies in meV per Eu, by the share of Eu–Eu pairs that are opposed: parallel, 0; 1/3 at 4.09 Å and 1/3 at 5.78 Å, +13.7; 2/3 at 4.09 Å and none at 5.78 Å, +22; half at 4.09 Å and all at 5.78 Å, +30. With each relaxed and with the full k-points, the best other state of short period lies 22 meV per Eu higher. An order that turns over less often, as with two layers up and two down, or unevenly, as with one spin in four, lies closer to parallel spins, at +13.4 meV per Eu with the full k-points, but isn't counted as the best other state. The list leaves out further states, from +31 up.", "Band gap (vdW-DF3-opt2): none, as the valence and conduction bands overlap, by at least 0.57 eV. The density of states at the Fermi level, averaged over about 0.1 eV, is 0.61 per eV per atom. Its spin polarisation is 79%, in favour of the majority spin. But vdW-DF3-opt2 puts europium's filled 4f states too high, which often closes a gap, and makes what is said of the two spins unreliable. The electrons here nearly fill whole bands, so the real crystal may well be a semiconductor."], "on_the_method": {"caveats": ["The density of states at the Fermi level, averaged over about 0.1 eV, is 0.61 per eV per atom. Its spin polarisation is 79%, in favour of the majority spin. But vdW-DF3-opt2 puts europium's filled 4f states too high, which often closes a gap, and makes what is said of the two spins unreliable."]}}, "run_times": {"this_calculation": ["VASP, vdW-DF3-opt2 single point, 8 runs (spin-polarised): from 14 s (2 atoms, 5×5×5 k-mesh, light settings) to 4.9 min (8 atoms, 864 k-points) on 16 vCPUs, summing to 11 min.", "The learned potential PET-OMat, finite-difference Hessian to precondition DFT's relaxation, 5 runs: from 6 s to 10 s (both of those: 2 atoms) on 4 vCPUs (AMD EPYC), summing to 40 s.", "VASP, vdW-DF3-opt2 relaxation, 5 runs (spin-polarised): from 60 s (2 atoms, 1,024 k-points, 3 steps) to 12 min (8 atoms, 864 k-points, 4 steps) on 16 vCPUs, summing to 22 min.", "VASP, vdW-DF3-opt2 single point with band energies (2 atoms, 3,456 k-points, bands at 96 k-points, spin-polarised): 2.6 min on 16 vCPUs (AMD EPYC).", "Together these used 9.6 vCPU-hours."]}}